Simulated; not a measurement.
{"formula": "SrAu2Zn3", "space_group": "C2/m", "property": "relaxed structure and formation energy", "method": {"name": "r²SCAN", "program": "our DFT code", "known_error": "On alloys and other crystals with few anions or none in our tests, it missed measured formation enthalpies by 0.05 eV per atom and volumes by 1.5% on average. Its competing phases and elements may have used any of our builds. Put on one zero, their energies agreed within 0.13 meV per atom in nine of ten, but about one magnetic run in fifty ended in another state."}, "notes": ["A learned potential took the relaxation's first steps, and DFT finished it. No distortion of lower symmetry was looked for, except any that an order of spins or orbitals brings, so the crystal may be unstable against one.", "The values with spin–orbit coupling rest on a further run, with no atom moved. All the others leave it out. In our tests on six compounds, our DFT code and VASP differed by 0.01 eV per atom on average in the coupling's effect on the formation energy.", "The hull is built from a list of measured and predicted phases of these elements, in the same method. Most of those were relaxed by a learned potential and then loosely by DFT, which in a few left the potential's cell as it was.", "In our tests the cohesive energies of 22 transition metals missed by 0.4 eV per atom on average, and a compound carries its elements' errors in proportion.", "The states at the Fermi level are averaged over about 0.1 eV.", "A label such as Au1 counts that element's sites, in the structure's order.", "The formation energy is relative to fcc Sr (ferromagnetic in r²SCAN, unlike the real metal; the moments lower that metal by about 8 meV per Sr atom), fcc Au and hcp Zn."], "structure": {"cell": {"a": 15.658, "b": 4.376, "c": 8.026, "beta": 116.08}, "sites": [["Sr", "4i", 0.1505, 0, 0.0799], ["Au", "4i", 0.1823, 0, 0.6583], ["Au", "4i", 0.4822, 0, 0.8176], ["Zn", "4i", 0.0152, 0, 0.3546], ["Zn", "4i", 0.3122, 0, 0.542], ["Zn", "4i", 0.4051, 0, 0.3376]], "relaxed_in": "r²SCAN", "before_relaxation": {"source": "a calculated one from the Alexandria database", "space_group": "C2/m", "cell": {"a": 16.55, "b": 4.288, "c": 8.043, "beta": 116.34}, "sites": [["Sr", "4i", 0.1467, 0, 0.0644], ["Au", "4i", 0.194, 0, 0.679], ["Au", "4i", 0.4805, 0, 0.8153], ["Zn", "4i", 0.032, 0, 0.3786], ["Zn", "4i", 0.3129, 0, 0.5427], ["Zn", "4i", 0.405, 0, 0.3323]]}}, "values": {"formation_energy_eV_per_atom": -0.446, "energy_above_hull_meV_per_atom": 41, "cohesive_energy_eV_per_atom": 2.62, "band_gap_eV": 0.0, "states_at_fermi_level_per_eV_per_atom": 0.3, "unenhanced_sommerfeld_coefficient_mJ_per_K2_per_mol_of_atoms": 0.71, "density_g_per_cm3": 9.11, "volume_Å3_per_atom": 20.58, "magnetic_order": "none", "formation_energy_with_spin_orbit_eV_per_atom": -0.459, "band_gap_with_spin_orbit_eV": 0.0, "states_at_fermi_level_with_spin_orbit_per_eV_per_atom": 0.31, "dimensions_of_bonding": 3, "is_polar": false, "nearest_neighbours_Å": {"Au–Zn": 2.57, "Zn–Zn": 2.58, "Sr–Zn": 3.31}, "neighbours": {"Sr": "8 Zn at 3.31 to 3.77 Å and 7 Au (2 at 3.35, 4 at 3.36 and 1 at 3.63 Å)", "Au1": "7 Zn at 2.58 to 3.05 Å and 3 Sr (2 at 3.35 and 1 at 3.63 Å)", "Au2": "4 Zn (1 at 2.57, 2 at 2.60 and 1 at 2.61 Å), 1 Au at 2.73 Å and 4 Sr at 3.36 Å", "Zn1": "7 Zn (3 at 2.58 to 2.75 and 4 at 3.12 to 3.29 Å), 4 Au (2 at 2.60, 1 at 2.68 and 1 at 3.05 Å) and 2 Sr at 3.31 and 3.67 Å", "Zn2": "4 Au (1 at 2.58, 1 at 2.61 and 2 at 2.74 Å), 3 Zn (1 at 2.63 and 2 at 2.81 Å) and 3 Sr (1 at 3.45 and 2 at 3.57 Å) [2 more Zn at 3.29 Å]", "Zn3": "3 Au (1 at 2.57 and 2 at 2.59 Å), 6 Zn at 2.63 to 3.12 Å and 3 Sr (1 at 3.59 and 2 at 3.77 Å) [1 more Au at 3.49 Å]"}, "lowest_mixture_of_other_formulas": [{"formula": "SrAu2Zn2", "space_group": "I4/mmm", "share_of_atoms": 0.739, "formation_energy_eV_per_atom": -0.558, "structure_is_from": "OQMD"}, {"formula": "SrAu4Zn9", "space_group": "I4/mcm", "share_of_atoms": 0.132, "formation_energy_eV_per_atom": -0.346, "structure_is_by_analogy": true}, {"formula": "Sr4Zn51", "space_group": "R-3", "share_of_atoms": 0.129, "formation_energy_eV_per_atom": -0.219, "structure_is_from": "the Materials Project"}], "energy_above_that_mixture_meV_per_atom": 41}, "notes_on_the_results": {"notes": ["Another structure of this formula, one from Alexandria in space group P6/mmm, lies 9 meV per atom below the crystal. That structure has a formation energy of −0.455 eV per atom and 19.4 Å³ per atom, and is listed with 6 atoms in its primitive cell. On its own mesh of k-points, that structure's gap is zero in r²SCAN.", "No lower state came from starting with parallel spins."]}, "run_times": {"relaxation_and_ground_state": ["The learned potential PET-MAD, first guess at the structure, which DFT may not use (12 atoms): 12 s on 4 vCPUs (Intel Xeon).", "Our DFT code, r²SCAN single point, 2 runs (12 atoms): 22 s (48 k-points, spin-polarised) and 25 s (135 k-points, light settings) on 4 vCPUs (Intel Xeon).", "Our DFT code, r²SCAN single point, 3 runs (12 atoms): from 10 s (135 k-points, spin-polarised, light settings) to 19 s (384 k-points) on 16 vCPUs (Intel Xeon), summing to 43 s.", "Our DFT code, r²SCAN relaxation, 2 runs (12 atoms): 30 s (384 k-points, 4 steps) and 32 s (160 k-points, 9 steps) on 16 vCPUs (Intel Xeon).", "Our DFT code, r²SCAN single point with band energies (12 atoms, 200 k-points, bands at 277 k-points): 19 s on 16 vCPUs (Intel Xeon).", "Our DFT code, r²SCAN single point with density of states (12 atoms, 80 k-points, 640-point k-mesh for the density of states): 21 s on 16 vCPUs (Intel Xeon).", "Our DFT code, r²SCAN+SOC single point with density of states (12 atoms, 80 k-points, 640-point k-mesh for the density of states): 56 s on 16 vCPUs (Intel Xeon).", "Together these used 58 vCPU-minutes."]}}